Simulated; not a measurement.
{"formula": "Fe2CoNi9", "space_group": "P4/mmm", "property": "relaxed structure and formation energy", "method": {"name": "r²SCAN", "program": "dft", "known_error": "On magnetic metals in our tests, it missed measured formation enthalpies by 0.08 eV per atom and volumes by 2% on average. Its competing phases and elements may have used any of our builds. Put on one zero, their energies agreed within 0.13 meV per atom in nine of ten, but about one magnetic run in fifty ended in another state."}, "notes": ["A learned potential took the relaxation's first steps, and DFT finished it. No distortion of lower symmetry was looked for, except any that an order of spins or orbitals brings, so the crystal may be unstable against one.", "The hull is built from a list of measured and predicted phases of these elements, in the same method. Most of those were relaxed by a learned potential and then loosely by DFT, which in a few left the potential's cell as it was.", "In our tests the cohesive energies of 22 transition metals missed by 0.4 eV per atom on average, and a compound carries its elements' errors in proportion.", "The states at the Fermi level are averaged over about 0.1 eV.", "A label such as Ni1 counts that element's sites, in the structure's order.", "The formation energy is relative to ferromagnetic bcc Fe, ferromagnetic fcc Co (lower in r²SCAN than its usual form) and ferromagnetic fcc Ni.", "Our list of phases has no other structure of this formula, so none was compared.", "r²SCAN puts the magnetic metals Cr, Fe and Co too low in energy beside many of their compounds, so one that has been made can seem unstable, most of all where that element is among its competing phases. In our tests, the formation energies of CoSb, Co₂P, Zr₂Co, HfCo₂, FeGe, FeSi and Cr₃Si lay about 0.1 to 0.2 eV per atom above measured ones, but those of Pt's alloys with Cr or Fe (CrPt₃, FePt, FePt₃ and Fe₃Pt) lay about as far below.", "r²SCAN can give a metal moments that are too large, or that the real one lacks, and can choose the wrong order."], "structure": {"cell": {"a": 3.496, "c": 10.587}, "sites": [["Fe", "2g", 0, 0, 0.3332], ["Co", "1a", 0, 0, 0], ["Ni", "1c", 0.5, 0.5, 0], ["Ni", "2e", 0, 0.5, 0.5], ["Ni", "2h", 0.5, 0.5, 0.3328], ["Ni", "4i", 0, 0.5, 0.1666]], "relaxed_in": "r²SCAN", "before_relaxation": {"source": "a calculated one from the Alexandria database", "space_group": "P4/mmm", "cell": {"a": 3.536, "c": 10.621}, "sites": [["Fe", "2g", 0, 0, 0.3328], ["Co", "1a", 0, 0, 0], ["Ni", "1c", 0.5, 0.5, 0], ["Ni", "2e", 0, 0.5, 0.5], ["Ni", "2h", 0.5, 0.5, 0.3327], ["Ni", "4i", 0, 0.5, 0.1655]]}}, "values": {"formation_energy_eV_per_atom": -0.08, "energy_above_hull_meV_per_atom": 11, "cohesive_energy_eV_per_atom": 4.74, "band_gap_eV": 0.0, "states_at_fermi_level_per_eV_per_atom": 0.68, "unenhanced_sommerfeld_coefficient_mJ_per_K2_per_mol_of_atoms": 1.6, "density_g_per_cm3": 8.97, "volume_Å3_per_atom": 10.78, "magnetic_order": "ferromagnetic", "kind_of_order_is_decided_in_this_method": true, "net_moment_μB_per_formula_unit": 14.75, "dimensions_of_bonding": 3, "is_polar": false, "nearest_neighbours_Å": {"Co–Ni": 2.47, "Fe–Ni": 2.47, "Ni–Ni": 2.47}, "neighbours": {"Fe": "12 Ni (4 at 2.47 and 8 at 2.48 Å) [cuboctahedron]", "Co": "12 Ni (4 at 2.47 and 8 at 2.48 Å) [cuboctahedron]", "Ni1": "4 Co at 2.47 Å and 8 Ni at 2.48 Å [cuboctahedron]", "Ni2": "8 Ni (4 at 2.47 and 4 at 2.49 Å) and 4 Fe at 2.48 Å [cuboctahedron]", "Ni3": "4 Fe at 2.47 Å and 8 Ni (4 at 2.48 and 4 at 2.49 Å) [cuboctahedron]", "Ni4": "8 Ni (4 at 2.47 and 4 at 2.48 Å), 2 Co at 2.48 Å and 2 Fe at 2.48 Å [cuboctahedron]"}, "shortest_distances_of_other_pairs_Å": {"Fe–Fe": 3.5, "Co–Co": 3.5, "Fe–Co": 3.53}, "lowest_mixture_of_other_formulas": [{"formula": "FeNi3", "space_group": "Pm-3m", "share_of_atoms": 0.533, "formation_energy_eV_per_atom": -0.13, "structure_is_from": "the Materials Project"}, {"formula": "FeNi8", "space_group": "I4/mmm", "share_of_atoms": 0.3, "formation_energy_eV_per_atom": -0.06, "structure_is_from": "Alexandria"}, {"formula": "CoNi", "space_group": "Pmma", "share_of_atoms": 0.167, "formation_energy_eV_per_atom": -0.024, "structure_is_from": "our own calculations"}], "energy_above_that_mixture_meV_per_atom": 11}, "notes_on_the_results": {"notes": ["The relaxed crystal is itself among the listed phases, one from Alexandria."]}, "run_times": {"relaxation_and_ground_state": ["The learned potential PET-OMat, first guess at the structure, which DFT may not use (12 atoms): 9 s on 4 vCPUs (AMD EPYC).", "r²SCAN single point, 6 runs (12 atoms): from 19 s (256 k-points, light settings) to 57 s (256 k-points, spin-polarised, light settings) on 4 vCPUs (Intel Xeon), summing to 3.9 min.", "r²SCAN single point, 14 runs (spin-polarised): from 9 s (24 atoms, 128 k-points, light settings) to 2.0 min (48 atoms, 64 k-points, light settings) on 16 vCPUs, summing to 7.8 min.", "r²SCAN relaxation, 3 runs (spin-polarised): from 51 s (24 atoms, 144 k-points, 5 steps) to 2.4 min (24 atoms, 392 k-points, 10 steps) on 16 vCPUs, summing to 4.2 min.", "r²SCAN single point with band energies (12 atoms, 726 k-points, bands at 164 k-points, spin-polarised): 41 s on 16 vCPUs (Intel Xeon).", "Together these used 3.6 vCPU-hours."]}}